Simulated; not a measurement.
{"formula": "TiCoGe", "space_group": "P-62m", "property": "Bader charges", "method": {"name": "r²SCAN, with Bader's analysis of the density", "program": "our DFT code", "known_error": "In our tests on over 100 crystals, our DFT code's and VASP's mean charges of an element differed by 0.01 e in the median, and by about 0.3 e at most, in perchlorates, where our DFT code's match a calculation with all the electrons."}, "notes": ["Sites are numbered by element in the order of the structure's list, and are given only where an element's atoms differ by 0.05 e or more.", "A Bader charge is not an oxidation state: in a salt it's usually smaller, and in an alloy it also counts how the atoms share the space.", "Our own script averages the atoms' charges, and gives any maximum of the density on a bond between two like atoms of a non-metal or metalloid to those atoms.", "Electrons between the atoms, as in an electride, count as an atom's unless the density has a maximum there.", "The remaining notes are on the crystal's structure and ground state.", "A crystal with this formula and space group has been made, but this one began from another, predicted structure, and needn't have the same arrangement of atoms.", "r²SCAN puts the magnetic metals Cr, Fe and Co too low in energy beside many of their compounds, so one that has been made can seem unstable, most of all where that element is among its competing phases.", "r²SCAN can give a metal moments that are too large, or that the real one lacks, and can choose the wrong order."], "values": {"mean_charges_e": {"Ti": 1.39, "Co": -0.85, "Ge": -0.54}, "charges_of_unlike_sites_e": {"Co1": -0.63, "Co2": -0.96}, "mean_basin_volumes_Å3": {"Ti": 9.9, "Co": 14.3, "Ge": 16.3}}, "structure": {"cell": {"a": 6.656, "c": 3.164}, "sites": [["Ti", "3f", 0.3844, 0, 0], ["Co", "1a", 0, 0, 0], ["Co", "2d", "1/3", "2/3", 0.5], ["Ge", "3g", 0.7252, 0, 0.5]], "relaxed_in": "r²SCAN", "starting_structure": "a calculated one from the Open Quantum Materials Database"}, "ground_state": {"method": "r²SCAN", "program": "our DFT code", "energy_above_hull_meV_per_atom": 61, "magnetic_order": "antiferromagnetic"}, "notes_on_the_results": {"notes": ["The remaining notes are on the crystal's structure and ground state.", "The crystal lies 61 meV per atom above another structure of this formula, one built by analogy with a form of TiMnGe, in space group Ima2."]}, "run_times": {"this_property": ["Our DFT code, r²SCAN single point with Bader charges (9 atoms, 1,024 k-points, spin-polarised): 67 s on 16 vCPUs (AMD EPYC)."]}}